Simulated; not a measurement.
{"formula": "Ni5AgZn6", "space_group": "Cmmm", "property": "plasma frequency and Fermi velocity", "method": {"name": "r²SCAN", "program": "The DFT code and BoltzTraP2 26.3.1", "known_error": "In our tests on 28 metals, its plasma frequencies missed the measured ones by 13% in the median and were mostly too high, most of all in the magnets Fe and FeSn, at 1.7 and 2.6 times the measured."}, "notes": ["BoltzTraP2 interpolated the bands from 1576 irreducible k-points. The sums over the Fermi surface are at 300 K, without spin–orbit coupling. The plasma frequency is Drude's, unscreened. All electrons are taken to have one mean free path λ, which isn't calculated. Correlations that make electrons heavier are left out."], "structure": {"cell": {"a": 3.799, "b": 11.429, "c": 6.749}, "sites": [["Ni", "2a", 0, 0, 0], ["Ni", "4i", 0, 0.3342, 0], ["Ni", "4j", 0, 0.3284, 0.5], ["Ag", "2d", 0, 0, 0.5], ["Zn", "4l", 0, 0.5, 0.2337], ["Zn", "8n", 0, 0.1711, 0.2409]], "relaxed_in": "r²SCAN", "starting_structure": "a calculated one from the Alexandria database"}, "values": {"plasma_frequency_eV": 6.31, "rms_fermi_velocity_1e5_m_per_s": 8.11, "resistivity_times_mean_free_path_1e-16_ohm_m2": 10.5, "lowest_plasma_frequency_eV": 5.4, "highest_plasma_frequency_eV": 7.77, "resistivity_times_mean_free_path_along_best_axis_1e-16_ohm_m2": 7.08, "resistivity_times_mean_free_path_along_worst_axis_1e-16_ohm_m2": 13.9}, "ground_state": {"method": "r²SCAN", "program": "dft", "energy_above_hull_meV_per_atom": 38, "magnetic_order": "none"}, "notes_on_the_results": {"notes": ["The plasma frequency is 7.77 eV along c, 5.47 along b and 5.40 along a, with a root mean square of 6.31. On their own k-mesh, these sums have 0.28 states per eV and atom at the Fermi level.", "The resistivity times λ is 7.08 × 10⁻¹⁶ Ω m² along c, 13.7 along a and 13.9 along b, with a harmonic mean of 10.5."]}, "run_times": {"this_property": ["r²SCAN single point with band energies, 8 runs (12 atoms, 288 k-points): from 5 s (bands at 99 k-points) to 28 s (bands at 788 k-points) on 16 vCPUs (AMD EPYC), summing to 2.4 min.", "BoltzTraP2, band interpolation and Boltzmann transport, 4 runs (12 atoms, 9 bands): from 9 s (228 irreducible k-points) to 22 s (1,576 irreducible k-points) on 4 vCPUs (AMD EPYC), summing to 55 s.", "Together these used 42 vCPU-minutes."]}}